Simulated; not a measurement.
{"formula": "Mg2Si", "space_group": "Fm-3m", "property": "point defect", "of": {"defect": "N on Si's site"}, "method": {"name": "HSE06 supercell at one k-point, with the atoms relaxed from where r²SCAN left them after a search in PBEsol, and corrected for its size, with r²SCAN's changes of energy in a larger supercell of 108 atoms", "program": "VASP 6.6.1, with our DFT code for the band gap and the permittivities, our DFT code for the step to the valence-band top, and pydefect 0.10.1 for the correction", "known_error": "Twenty donors' levels were 0.13 eV from measured ones on average, but the eight deeper than 0.1 eV were 0.3 off and the worst 1.2; those tests had no larger supercell and no relaxation in the hybrid. Any check of this hybrid's levels against measurement, here or in the notes, used r²SCAN's step from the supercell's highest filled level to the valence-band top. None was repeated with the hybrid's own step, which is used here. That step is calculated in our DFT code, and is taken to be the same in VASP."}, "notes": ["Charges from +1 to −1 were calculated, in a supercell of 48 atoms whose images lie 11.0 Å apart. There, at one mean-value k-point, away from Γ, VASP relaxed nine defect structures with PBEsol, and then, with r²SCAN, the best at each charge that the defect held. A relaxation stops, often at its first step in the second functional, once it is predicted to gain under 4 meV more in the first or 8 meV in the second, and that gain is counted. One that runs out of steps may have up to 50 meV left. The size correction (after Kumagai and Oba) uses a static permittivity of 19.7.", "Only the nearest neighbours are listed, so longer bonds may be left out."], "caution": "Some of these results are doubtful; see the notes after them.", "structure": {"cell": {"a": 6.338}, "sites": [["Mg", "8c", 0.25, 0.25, 0.25], ["Si", "4a", 0, 0, 0]], "relaxed_in": "r²SCAN", "starting_structure": "a measured one from the Crystallography Open Database"}, "values": {"host_band_gap_eV": 0.56, "stable_charges": [1, 0], "transition_levels": [{"charges": "+1/0", "above_valence_band_eV": null, "below_conduction_band_eV": null}]}, "ground_state": {"method": "r²SCAN", "program": "our DFT code", "energy_above_hull_meV_per_atom": 0, "magnetic_order": "none"}, "notes_on_the_results": {"notes": ["VASP then relaxed the perfect cell and three of the defect's structures in HSE06, on the same lattice. The perfect cell's atoms hardly moved. The valence-band top is the perfect cell's highest level, moved by HSE06's own step from its k-point to the true top, and the gap of 0.6 eV is HSE06's by our DFT code. The step from the perfect cell's highest filled level to the valence-band top is 0.50 eV, by two HSE06 runs in our DFT code on r²SCAN's structures: the perfect supercell at its one k-point, and the crystal's own cell on a k-mesh. Having only one k-point shifts that level, usually downwards through the exact exchange, and counting the step from it cancels that error.", "A carrier is widely spread in the hybrid. In so small a cell its exchange with itself and the size correction then make its level too deep, so that isn't settled.", "With r²SCAN, VASP also relaxed the states that are stable or nearly so in a larger supercell, of 108 atoms whose images lie 14.2 Å apart, and corrected them likewise. That changed their energies by +0.09 eV at +1, +0.03 eV at 0 and −0.01 eV at −1. HSE06 wasn't run in that cell, and its energies at those charges are given the same changes.", "As the Fermi level rises through the gap, the defect's charge goes from +1 to 0. (+1/0) isn't settled, and came out 0.50 eV above the valence-band top and 0.06 eV below the conduction-band bottom. No negative state was found to be stable in the gap (though the crossing (0/−1) lies only 0.17 eV inside the conduction band).", "Counting from the valence-band top, the study from r²SCAN's energies, in the same gap, has (+1/0) at 0.45 eV.", "At a charge of +1, it has 4 Mg at 2.16 Å, where Si had 8 Mg at 2.74 Å, and lies 0.7 Å off the site. At a charge of 0, with one unpaired electron and 55% of the atoms' spin on one N, it has 4 Mg at 2.10 Å, where Si had 8 Mg at 2.74 Å, and lies 1.0 Å off the site.", "The defect's own relaxation in HSE06 gained 0.01 eV at +1, 0.00 eV at 0 and 0.01 eV at −1. At a charge of 0 a carrier has a wide orbital, which in so small a cell gains up to 0.13 eV too much by exchange with itself, so it may be bound that much less.", "The remaining notes are on the crystal's structure and ground state.", "In r²SCAN, a gap as narrow as this crystal's is often half the real one, or less."]}, "run_times": {"this_property": ["Our DFT code, r²SCAN single point (3 atoms, 5×5×5 k-mesh): 4 s on 4 vCPUs (AMD EPYC).", "Our DFT code, HSE06 single point with band energies (3 atoms, 6×6×6 k-mesh, bands at 1 k-point): 7 s on 16 vCPUs (AMD EPYC).", "Our DFT code, r²SCAN single point with band energies (3 atoms, 7×7×7 k-mesh, bands at 4 k-points): 4 s on 4 vCPUs (AMD EPYC).", "Our DFT code, r²SCAN DFPT Γ-point phonons, permittivity and Born charges with their ground state (3 atoms, 6×6×6 k-mesh, 9×9×9 k-mesh for the density and further k-points of its own for the field's response): 16 s on 4 vCPUs (AMD EPYC).", "pydefect, finite-size charge corrections, 12 runs: 2 to 3 s each on 4 vCPUs (AMD EPYC), summing to 30 s.", "Our DFT code, HSE06 single point of the perfect supercell for the step to the valence-band top (48 atoms, 1 k-point): 83 s on 16 vCPUs (Intel Xeon).", "Our DFT code, HSE06 single point with band edges for the step to the valence-band top (3 atoms, 392 k-points): 61 s on 16 vCPUs (Intel Xeon).", "Its runs, timed or not, include those on the perfect crystal, and the semilocal search for the defect's structures."]}}